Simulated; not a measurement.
{"material": "Ti(0001) on MoSi₂(001) (molybdenum disilicide structure)", "family": "metal films on ceramics with which they would react", "design": {"metal": "Ti(0001)", "substrate": "MoSi2(001)"}, "interface": "Ti(0001) on MoSi₂(001) (molybdenum disilicide structure)", "metal_structure": "hcp", "model": "A clean film on a clean face, at 0 K. It is strained to a common cell with at least six of its atoms to a layer, and never to a smaller one or a multiple of that, even where the two lattices match, so it usually meets the face at many different sites. The work of adhesion is the work to part them, or twice the metal's surface energy if that is less. The contact angle follows from it by the Young–Dupré equation.", "method": "r²SCAN+rVV10 with PAW at 450 eV, in the DFT code. The learned potential PET-MAD searched for the face's reconstruction and the film's placing, and DFT relaxed the lowest that it found, with the ceramic's lower half held and the film's outer layers rigid. There is no dipole correction. The metal's surface energy is for the film's own strain, by r²SCAN+rVV10, with its own PAW datasets and a smooth cutoff centred on 360 eV. The crystal was strained in the plane as the film is, and its planes' spacing was relaxed. A slab of eight such planes, with one cell in the plane and so no room to reconstruct, was relaxed along its normal, and counted from that crystal. Left free, its planes had moved sideways by under 0.5 Å. With no strain that method gives 2.40 J/m², against 2.40 at 450 eV in the DFT code. Each material's crystal, the ceramic's surface energy and an insulator's band edges were calculated once beforehand, and aren't among this design's timed runs. The crystals and edges are from the DFT code, and a surface energy whose method isn't given above is from the DFT code.", "check_against_measurements": {"summary": "This method failed its check. On 45 pairs that would react, changes in the work of adhesion were 1.3 J/m² from those of liquid drops, mostly read at second hand, where 0.45 was allowed and predicting none gives 0.94. Under half of the large changes had the right sign. The drops' works were divided by 0.78, for temperature. A real drop lies on the products of its reaction, while this film lies on the unreacted crystal. The angle was not scored, and the height and any barrier are unchecked.", "properties": {}}, "caution": "Some of these results are doubtful; see the notes after them.", "work_of_adhesion_J_per_m2": 4.67, "work_to_part_J_per_m2": 4.67, "work_to_part_before_sides_relax_J_per_m2": 5.11, "work_to_part_by_PET_MAD_J_per_m2": 3.89, "given_back_as_sides_relax_J_per_m2": {"film": 0.23, "ceramic": 0.21}, "contact_angle_degrees": 32, "metal_surface_energy_J_per_m2": 2.53, "ceramic_surface_energy_mean_of_both_faces_J_per_m2": 2.74, "first_layer_above_highest_ceramic_atom_angstrom": 1.93, "first_layer_to_nearest_ceramic_atom": {"Ti–Si": {"least_angstrom": 2.42, "mean_angstrom": 2.51, "film_atoms": 15, "film_atoms_near_the_least": 15, "near_means_within_angstrom": 0.35}, "Ti–Mo": {"least_angstrom": 3.08, "mean_angstrom": 3.44, "film_atoms": 15, "film_atoms_near_the_least": 5, "near_means_within_angstrom": 0.35}}, "in_the_top_angstrom_of_a_cell_of_the_bare_face": "1 Si", "area_angstrom2": 102.2, "film_principal_strains": [-0.0235, -0.0604], "angle_as_laid_between_film_shortest_in_plane_bond_and_face_shortest_repeat_degrees": 4.4, "k_mesh": [3, 3, 1], "crystals": ["MoSi₂ is indexed in I4/mmm, with a = 3.197 Å, c = 7.811 Å, as DFT relaxed it. It started from the Crystallography Open Database's entry 1010282, which PET-MAD relaxed first."], "structure_relaxed_by_PET_MAD": {"cell_angstrom": [[3.197, 9.59, 0.0], [-9.59, 3.197, 0.0], [0.0, 0.0, 30.424]], "elements": ["Si", "Si", "Si", "Si", "Si", "Si", "Si", "Si", "Si", "Si", "Mo", "Mo", "Mo", "Mo", "Mo", "Mo", "Mo", "Mo", "Mo", "Mo", "Si", "Si", "Si", "Si", "Si", "Si", "Si", "Si", "Si", "Si", "Si", "Si", "Si", "Si", "Si", "Si", "Si", "Si", "Si", "Si", "Mo", "Mo", "Mo", "Mo", "Mo", "Mo", "Mo", "Mo", "Mo", "Mo", "Si", "Si", "Si", "Si", "Si", "Si", "Si", "Si", "Si", "Si", "Si", "Si", "Si", "Si", "Si", "Si", "Si", "Si", "Si", "Si", "Mo", "Mo", "Mo", "Mo", "Mo", "Mo", "Mo", "Mo", "Mo", "Mo", "Si", "Si", "Si", "Si", "Si", "Si", "Si", "Si", "Si", "Si", "Ti", "Ti", "Ti", "Ti", "Ti", "Ti", "Ti", "Ti", "Ti", "Ti", "Ti", "Ti", "Ti", "Ti", "Ti", "Ti", "Ti", "Ti", "Ti", "Ti", "Ti", "Ti", "Ti", "Ti", "Ti", "Ti", "Ti", "Ti", "Ti", "Ti", "Ti", "Ti", "Ti", "Ti", "Ti", "Ti", "Ti", "Ti", "Ti", "Ti", "Ti", "Ti", "Ti", "Ti", "Ti", "Ti", "Ti", "Ti", "Ti", "Ti", "Ti", "Ti", "Ti", "Ti", "Ti", "Ti", "Ti", "Ti", "Ti", "Ti"], "positions_angstrom": [[-4.795, 4.795, 5.5], [-4.795, 7.992, 5.5], [-4.795, 11.189, 5.5], [-1.598, 4.795, 5.5], [-1.598, 7.992, 5.5], [-4.795, 1.599, 5.5], [-7.992, 4.795, 5.5], [1.598, 4.795, 5.5], [1.598, 7.992, 5.5], [-1.598, 1.599, 5.5], [-6.393, 3.197, 6.724], [-6.393, 6.394, 6.724], [-6.393, 9.59, 6.724], [-3.197, 3.197, 6.724], [-3.197, 6.394, 6.724], [-3.197, 9.59, 6.724], [0.0, 0.0, 6.724], [0.0, 3.197, 6.724], [0.0, 6.394, 6.724], [0.0, 9.59, 6.724], [-4.795, 4.795, 8.0], [-4.795, 7.992, 8.0], [-4.795, 11.189, 8.0], [-1.598, 4.795, 8.0], [-1.598, 7.992, 8.0], [-4.795, 1.599, 8.0], [-7.992, 4.795, 8.0], [-7.992, 7.992, 8.0], [1.599, 7.992, 8.0], [-1.598, 1.599, 8.0], [-6.393, 3.197, 9.302], [-6.393, 6.394, 9.302], [-6.393, 9.59, 9.302], [-3.196, 3.197, 9.302], [-3.196, 6.394, 9.302], [-3.196, 9.59, 9.302], [-9.59, 3.197, 9.302], [0.0, 3.197, 9.302], [0.0, 6.394, 9.302], [0.0, 9.59, 9.302], [-4.795, 4.795, 10.603], [-4.795, 7.992, 10.603], [-4.795, 11.189, 10.603], [-1.598, 4.795, 10.603], [-1.598, 7.992, 10.603], [-4.795, 1.598, 10.603], [-7.992, 4.795, 10.603], [1.598, 4.795, 10.603], [1.598, 7.992, 10.603], [-1.598, 1.598, 10.603], [-6.4, 3.196, 11.849], [-6.386, 6.406, 11.91], [-6.392, 9.593, 11.93], [-3.194, 3.2, 11.839], [-3.187, 6.399, 11.915], [-3.205, 9.59, 11.919], [-9.599, 3.192, 11.902], [0.01, 3.201, 11.89], [-0.001, 6.389, 11.922], [-0.009, 9.582, 11.909], [-4.788, 4.829, 13.159], [-4.775, 8.002, 13.281], [-4.829, 11.177, 13.239], [-1.569, 4.8, 13.205], [-1.615, 7.989, 13.275], [-4.809, 1.578, 13.156], [-7.992, 4.803, 13.178], [-7.949, 8.011, 13.264], [1.569, 7.971, 13.258], [-1.597, 1.583, 13.17], [-6.396, 3.213, 14.302], [-6.35, 6.373, 14.554], [-6.376, 9.615, 14.593], [-3.197, 3.194, 14.28], [-3.187, 6.348, 14.558], [-3.184, 9.642, 14.564], [-9.659, 3.213, 14.488], [0.055, 3.171, 14.427], [-0.025, 6.347, 14.557], [-0.042, 9.627, 14.533], [-4.763, 4.521, 15.651], [-4.697, 7.992, 15.782], [-4.753, 11.542, 15.77], [-1.615, 4.463, 15.724], [-1.634, 7.985, 15.792], [-4.8, 1.9, 15.647], [-7.925, 4.615, 15.699], [-7.957, 7.905, 15.774], [1.455, 8.02, 15.737], [-1.682, 1.833, 15.672], [-4.746, 5.836, 17.753], [-6.19, 8.19, 17.77], [-8.865, 8.575, 18.012], [-11.526, 8.911, 17.827], [-4.334, 10.243, 17.79], [-6.871, 10.79, 17.804], [-9.724, 11.051, 17.834], [-3.17, 7.989, 17.868], [-2.919, 12.854, 17.54], [-5.524, 13.097, 17.909], [-8.264, 13.203, 17.703], [-1.54, 10.17, 17.72], [-4.354, 15.595, 17.752], [-7.037, 15.763, 17.776], [-9.728, 15.938, 17.498], [-3.158, 6.391, 20.242], [-4.43, 8.944, 20.222], [-7.187, 9.217, 20.197], [-10.003, 9.425, 20.267], [-2.856, 11.31, 20.05], [-5.576, 11.531, 20.222], [-8.365, 11.745, 20.177], [-11.209, 11.954, 20.181], [-1.362, 13.62, 20.045], [-4.065, 13.901, 20.14], [-6.894, 14.096, 20.139], [-9.645, 14.291, 20.005], [-5.895, 6.636, 20.185], [-8.649, 6.836, 20.176], [-8.229, 16.668, 20.111], [-4.591, 5.667, 22.61], [-5.87, 8.224, 22.61], [-8.64, 8.437, 22.61], [-11.411, 8.65, 22.61], [-4.378, 10.568, 22.61], [-7.148, 10.781, 22.61], [-9.919, 10.994, 22.61], [-3.099, 8.011, 22.61], [-2.886, 12.913, 22.61], [-5.657, 13.126, 22.61], [-8.427, 13.339, 22.61], [-1.607, 10.355, 22.61], [-4.165, 15.47, 22.61], [-6.935, 15.683, 22.61], [-9.706, 15.896, 22.61], [-3.17, 6.377, 24.924], [-4.449, 8.934, 24.924], [-7.219, 9.148, 24.924], [-9.99, 9.361, 24.924], [-2.957, 11.279, 24.924], [-5.728, 11.492, 24.924], [-8.498, 11.705, 24.924], [-11.269, 11.918, 24.924], [-1.465, 13.623, 24.924], [-4.236, 13.836, 24.924], [-7.006, 14.049, 24.924], [-9.777, 14.262, 24.924], [-5.941, 6.59, 24.924], [-8.711, 6.803, 24.924], [-8.285, 16.606, 24.924]]}, "structure_relaxed_by_DFT": {"cell_angstrom": [[3.197, 9.59, 0.0], [-9.59, 3.197, 0.0], [0.0, 0.0, 30.424]], "elements": ["Si", "Si", "Si", "Si", "Si", "Si", "Si", "Si", "Si", "Si", "Mo", "Mo", "Mo", "Mo", "Mo", "Mo", "Mo", "Mo", "Mo", "Mo", "Si", "Si", "Si", "Si", "Si", "Si", "Si", "Si", "Si", "Si", "Si", "Si", "Si", "Si", "Si", "Si", "Si", "Si", "Si", "Si", "Mo", "Mo", "Mo", "Mo", "Mo", "Mo", "Mo", "Mo", "Mo", "Mo", "Si", "Si", "Si", "Si", "Si", "Si", "Si", "Si", "Si", "Si", "Si", "Si", "Si", "Si", "Si", "Si", "Si", "Si", "Si", "Si", "Mo", "Mo", "Mo", "Mo", "Mo", "Mo", "Mo", "Mo", "Mo", "Mo", "Si", "Si", "Si", "Si", "Si", "Si", "Si", "Si", "Si", "Si", "Ti", "Ti", "Ti", "Ti", "Ti", "Ti", "Ti", "Ti", "Ti", "Ti", "Ti", "Ti", "Ti", "Ti", "Ti", "Ti", "Ti", "Ti", "Ti", "Ti", "Ti", "Ti", "Ti", "Ti", "Ti", "Ti", "Ti", "Ti", "Ti", "Ti", "Ti", "Ti", "Ti", "Ti", "Ti", "Ti", "Ti", "Ti", "Ti", "Ti", "Ti", "Ti", "Ti", "Ti", "Ti", "Ti", "Ti", "Ti", "Ti", "Ti", "Ti", "Ti", "Ti", "Ti", "Ti", "Ti", "Ti", "Ti", "Ti", "Ti"], "positions_angstrom": [[-4.795, 4.795, 5.5], [-4.795, 7.992, 5.5], [-4.795, 11.189, 5.5], [-1.598, 4.795, 5.5], [-1.598, 7.992, 5.5], [-4.795, 1.599, 5.5], [-7.992, 4.795, 5.5], [1.598, 4.795, 5.5], [1.598, 7.992, 5.5], [-1.598, 1.599, 5.5], [-6.393, 3.197, 6.724], [-6.393, 6.394, 6.724], [-6.393, 9.59, 6.724], [-3.197, 3.197, 6.724], [-3.197, 6.394, 6.724], [-3.197, 9.59, 6.724], [0.0, 0.0, 6.724], [0.0, 3.197, 6.724], [0.0, 6.394, 6.724], [0.0, 9.59, 6.724], [-4.795, 4.795, 8.0], [-4.795, 7.992, 8.0], [-4.795, 11.189, 8.0], [-1.598, 4.795, 8.0], [-1.598, 7.992, 8.0], [-4.795, 1.599, 8.0], [-7.992, 4.795, 8.0], [-7.992, 7.992, 8.0], [1.599, 7.992, 8.0], [-1.598, 1.599, 8.0], [-6.393, 3.197, 9.302], [-6.393, 6.394, 9.302], [-6.393, 9.59, 9.302], [-3.196, 3.197, 9.302], [-3.196, 6.394, 9.302], [-3.196, 9.59, 9.302], [-9.59, 3.197, 9.302], [0.0, 3.197, 9.302], [0.0, 6.394, 9.302], [0.0, 9.59, 9.302], [-4.795, 4.795, 10.603], [-4.795, 7.992, 10.603], [-4.795, 11.189, 10.603], [-1.598, 4.795, 10.603], [-1.598, 7.992, 10.603], [-4.795, 1.598, 10.603], [-7.992, 4.795, 10.603], [1.598, 4.795, 10.603], [1.598, 7.992, 10.603], [-1.598, 1.598, 10.603], [-6.397, 3.195, 11.85], [-6.388, 6.402, 11.909], [-6.389, 9.593, 11.926], [-3.194, 3.198, 11.841], [-3.187, 6.394, 11.914], [-3.203, 9.593, 11.916], [-9.594, 3.188, 11.899], [0.007, 3.203, 11.893], [0.0, 6.389, 11.92], [-0.003, 9.583, 11.908], [-4.786, 4.815, 13.166], [-4.766, 7.998, 13.292], [-4.816, 11.181, 13.229], [-1.571, 4.8, 13.207], [-1.618, 7.993, 13.287], [-4.803, 1.588, 13.164], [-7.99, 4.8, 13.182], [-7.948, 8.011, 13.265], [1.564, 7.967, 13.264], [-1.594, 1.591, 13.173], [-6.404, 3.216, 14.341], [-6.332, 6.362, 14.608], [-6.362, 9.622, 14.618], [-3.181, 3.195, 14.32], [-3.185, 6.338, 14.595], [-3.182, 9.653, 14.599], [-9.674, 3.214, 14.511], [0.074, 3.174, 14.475], [-0.028, 6.343, 14.61], [-0.047, 9.624, 14.578], [-4.744, 4.572, 15.658], [-4.677, 7.992, 15.817], [-4.808, 11.479, 15.769], [-1.576, 4.494, 15.749], [-1.648, 7.985, 15.826], [-4.808, 1.856, 15.645], [-7.984, 4.644, 15.701], [-7.895, 7.926, 15.763], [1.456, 8.02, 15.752], [-1.65, 1.78, 15.676], [-4.74, 5.865, 17.776], [-6.163, 8.213, 17.793], [-8.955, 8.518, 17.893], [-11.597, 8.918, 17.808], [-4.332, 10.288, 17.825], [-6.943, 10.747, 17.824], [-9.757, 11.007, 17.868], [-3.16, 8.009, 17.929], [-2.96, 12.88, 17.413], [-5.574, 13.065, 17.876], [-8.285, 13.164, 17.709], [-1.528, 10.161, 17.73], [-4.311, 15.621, 17.724], [-6.995, 15.684, 17.753], [-9.734, 15.907, 17.418], [-3.156, 6.444, 20.264], [-4.447, 8.991, 20.199], [-7.223, 9.236, 20.147], [-10.014, 9.448, 20.238], [-2.862, 11.354, 19.997], [-5.611, 11.536, 20.193], [-8.376, 11.776, 20.177], [-11.205, 12.007, 20.159], [-1.363, 13.644, 20.021], [-4.052, 13.911, 20.031], [-6.902, 14.106, 20.109], [-9.635, 14.325, 19.972], [-5.908, 6.677, 20.201], [-8.667, 6.854, 20.134], [-8.249, 16.707, 20.047], [-4.632, 5.663, 22.58], [-5.91, 8.22, 22.58], [-8.681, 8.433, 22.58], [-11.451, 8.646, 22.58], [-4.418, 10.564, 22.58], [-7.189, 10.777, 22.58], [-9.959, 10.99, 22.58], [-3.14, 8.007, 22.58], [-2.927, 12.908, 22.58], [-5.697, 13.122, 22.58], [-8.468, 13.335, 22.58], [-1.648, 10.351, 22.58], [-4.205, 15.466, 22.58], [-6.976, 15.679, 22.58], [-9.746, 15.892, 22.58], [-3.211, 6.373, 24.893], [-4.489, 8.93, 24.893], [-7.26, 9.143, 24.893], [-10.03, 9.356, 24.893], [-2.998, 11.275, 24.893], [-5.768, 11.488, 24.893], [-8.539, 11.701, 24.893], [-11.309, 11.914, 24.893], [-1.506, 13.619, 24.893], [-4.276, 13.832, 24.893], [-7.047, 14.045, 24.893], [-9.817, 14.258, 24.893], [-5.981, 6.586, 24.893], [-8.752, 6.799, 24.893], [-8.326, 16.602, 24.893]]}, "notes_on_the_results": {"warnings": ["To fit the cell, the film's area is reduced by over 5%. The metal's surface energy is that strained film's. The comparison with measurements used unstrained ones, so it doesn't test this one.", "The work to part, the contact angle and any cap on the work of adhesion are the strained film's too. A thick film or a drop would shed the strain, and its values would need a less strained cell.", "By PET-MAD's energies of known phases, these two would react, by 0.46 eV an atom. This is their contact before any new phase has grown."]}, "run_times": ["search of a film's placings with PET-MAD (150 atoms): 98 s on 16 vCPUs (Intel Xeon).", "r²SCAN+rVV10 relaxation of a slab, 5 runs (60 to 150 atoms): 64 to 1,358 s each on 16 vCPUs (AMD EPYC, Intel Xeon).", "r²SCAN+rVV10 relaxation of a metal's crystal and slab, 4 runs (2 to 8 atoms): 16 to 35 s each on 16 vCPUs (AMD EPYC, Intel Xeon)."]}